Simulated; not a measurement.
{"formula": "NiAuSe2", "space_group": "P2_1/m", "property": "magnetic ground state among collinear orders", "method": {"name": "r²SCAN", "program": "dft", "known_error": "On metals of V to Ni other than oxides and halides in our tests, it told rightly whether a magnet has a net moment or is an antiferromagnet in 82 of 96, made strong magnets' net moments 14% too large on average, and gave moments to 13 of 22 that have no magnetic order. Its competing phases and elements may have used any of our builds. Put on one zero, their energies agreed within 0.13 meV per atom in nine of ten, but about one magnetic run in fifty ended in another state."}, "notes": ["The moments are spins alone, and a site's is that within a sphere whose radius is about 0.4 of its atom's shortest bond.", "The values with spin–orbit coupling rest on a further run, with no atom moved and the spins started along c. All the others leave it out.", "Plain r²SCAN's moments in the antiferromagnetic metals that we tested were about right where the measured ones are large, but 1 to 2 μB too high where those are about 2 μB or less. Plain r²SCAN also gives moments, small or large, to many metals that have no magnetic order.", "Without a U, r²SCAN can turn an insulating sulfide or selenide with moments into a metal, as r²SCAN did GaV₄S₈ in our tests, though most such metals had no gap in HSE06 either."], "caution": "Some of these results are doubtful; see the notes after them.", "values": {"magnetic_order": "antiferromagnetic", "kind_of_order_is_decided_in_this_method": true, "net_moment_μB_per_formula_unit": 0.0, "site_moments_μB": {"Ni": [0.81, -0.81]}, "with_spin_orbit": {"sizes_of_spin_moments_μB": {"Ni": 0.81}}, "without_it_on_the_same_k_points": {"sizes_of_spin_moments_μB": {"Ni": 0.81}}, "list_of_orders": [{"order": "the ground state's order (spins opposed in none of the Ni–Ni pairs at 3.57 Å, none at 3.62 Å and all at 7.60 Å)", "energy_meV_per_magnetic_atom": -23}, {"order": "parallel spins", "energy_meV_per_magnetic_atom": 0}, {"order": "spins opposed in all of the Ni–Ni pairs at 3.57 Å, none at 3.62 Å and all at 7.60 Å", "energy_meV_per_magnetic_atom": 30}, {"order": "spins opposed in half of the Ni–Ni pairs at 3.57 Å, half at 3.62 Å and half at 7.60 Å", "energy_meV_per_magnetic_atom": 39}]}, "structure": {"cell": {"a": 6.207, "b": 3.582, "c": 7.655, "beta": 105.69}, "sites": [["Ni", "2e", 0.2494, 0.25, 0.0037], ["Au", "2e", 0.7847, 0.25, 0.4978], ["Se", "2e", 0.6441, 0.25, 0.1696], ["Se", "2e", 0.8628, 0.25, 0.8258]], "relaxed_in": "r²SCAN", "starting_structure": "a calculated one from the Alexandria database"}, "ground_state": {"method": "r²SCAN", "program": "dft", "energy_above_hull_meV_per_atom": 23}, "notes_on_the_results": {"notes": ["By their coarse meshes of k-points, the list's energies can be several meV off.", "Spins are parallel out to 7.17 Å, and opposed in all of the Ni–Ni pairs at 7.60 Å and in all at 7.65 Å. The spins form alternating (001) layers, 7.4 Å apart.", "This is the lowest state found from 11 collinear starts. The list's distances and energies, per Ni, are from rougher runs with fewer k-points, on the structure relaxed from parallel spins. With the two compared states relaxed and with the full k-points, this state lies 23 meV per Ni below parallel spins. The list leaves out further states, from +40 up."]}}